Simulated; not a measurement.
{"formula": "RbAgSe", "space_group": "P6_3/mmc", "property": "band gap", "method": {"name": "HSE06, without phonons or spin–orbit coupling, but for the values that name the coupling", "program": "dft", "known_error": "In our tests on 80 compounds of Cu or Ag, HSE06 missed the measured gap by 0.35 eV on average, and was usually too narrow."}, "caution": "The crystal's structure or ground state is in some doubt; see the notes after the results.", "structure": {"cell": {"a": 4.543, "c": 9.674}, "sites": [["Rb", "2a", 0, 0, 0], ["Ag", "2c", "1/3", "2/3", 0.25], ["Se", "2d", "1/3", "2/3", 0.75]], "relaxed_in": "r²SCAN+rVV10", "starting_structure": "a calculated one from the Open Quantum Materials Database"}, "values": {"band_gap_eV": 1.13, "gap_type": "direct", "valence_top_at": "Γ", "conduction_bottom_at": "Γ", "least_direct_gap_eV": 1.13, "band_gap_with_spin_orbit_eV": 1.1}, "ground_state": {"method": "r²SCAN+rVV10", "program": "dft", "energy_above_hull_meV_per_atom": 0, "band_gap_eV": 0.58, "magnetic_order": "none"}, "notes_on_the_results": {"notes": ["The gap with spin–orbit coupling is HSE06's, less the 0.03 eV that the coupling takes from the gap in r²SCAN on this structure.", "The remaining notes are on the crystal's structure and ground state.", "Only estimates put some other structures of this formula higher, so one may still be lower. They rest on stored DFT results in the DFT code's r²SCAN, shifted by a fit to the scale of the DFT code's r²SCAN+rVV10. Only the shift depends on structures that a learned potential relaxed."]}, "run_times": {"this_property": ["HSE06 single point with band energies (6 atoms, 108 k-points, bands at 1 k-point): 11 s on 16 vCPUs (AMD EPYC).", "r²SCAN single point, 2 runs (6 atoms): 3 s (75 k-points) and 5 s (256 k-points) on 4 vCPUs (AMD EPYC).", "r²SCAN single point with band energies, 2 runs (6 atoms, 196 k-points): 4 s (bands at 3 k-points) and 8 s (bands at 76 k-points) on 4 vCPUs (AMD EPYC).", "r²SCAN+SOC single point with band energies (6 atoms, 108 k-points, with a search for the band edges over many further k-points): 5 s on 16 vCPUs (AMD EPYC).", "Together these used 5.6 vCPU-minutes.", "Of these, the runs added for a study of the band edges with spin–orbit coupling (methods run: r²SCAN, r²SCAN+SOC) used 2.7 vCPU-minutes.", "A calculation may also rest on runs that weren't added for it."]}}